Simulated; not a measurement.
{"formula": "Y3Co8Cu", "space_group": "R3m", "property": "magnetic ground state among collinear orders", "method": {"name": "r²SCAN", "program": "dft", "known_error": "On metals of V to Ni other than oxides and halides in our tests, it told rightly whether a magnet has a net moment or is an antiferromagnet in 82 of 96, made strong magnets' net moments 14% too large on average, and gave moments to 13 of 22 that have no magnetic order. Its competing phases and elements may have used any of our builds. Put on one zero, their energies agreed within 0.13 meV per atom in nine of ten, but about one magnetic run in fifty ended in another state."}, "notes": ["The moments are spins alone, and a site's is that within a sphere whose radius is about 0.4 of its atom's shortest bond.", "A label such as Y1 counts that element's sites, in the structure's order.", "Moments that are too large can reverse the polarisation's sign, as they do in iron.", "r²SCAN puts the magnetic metals Cr, Fe and Co too low in energy beside many of their compounds, so one that has been made can seem unstable, most of all where that element is among its competing phases.", "In our tests r²SCAN made most magnetic metals' net moments too large, a few by over half. A weak moment can be several times too large, and even a large one may not be real."], "caution": "Some of these results are doubtful; see the notes after them.", "values": {"magnetic_order": "ferromagnetic", "kind_of_order_is_decided_in_this_method": true, "net_moment_μB_per_formula_unit": 10.13, "magnetisation_T": 0.67, "site_moments_μB": {"Y1": -0.26, "Y2": -0.34, "Y3": -0.27, "Co1": 1.8, "Co2": 1.57, "Co3": 1.59, "Co4": 1.69, "Cu": -0.04}, "spin_polarisation_at_fermi_level_percent": -63, "list_of_orders": [{"order": "parallel spins", "energy_meV_per_magnetic_atom": 0}, {"order": "spins opposed in none of the Co1–Co3 pairs at 2.43 Å, none of the Co1–Co4 pairs at 2.48 Å, none of the Co2–Co3 pairs at 2.51 Å and all of the Co2–Co4 pairs at 2.53 Å", "energy_meV_per_magnetic_atom": 37}, {"order": "spins opposed in none of the Co1–Co3 pairs at 2.43 Å, all of the Co1–Co4 pairs at 2.48 Å, none of the Co2–Co3 pairs at 2.51 Å and none of the Co2–Co4 pairs at 2.53 Å", "energy_meV_per_magnetic_atom": 53}, {"order": "spins opposed in all of the Co1–Co3 pairs at 2.43 Å, none of the Co1–Co4 pairs at 2.48 Å, none of the Co2–Co3 pairs at 2.51 Å and none of the Co2–Co4 pairs at 2.53 Å", "energy_meV_per_magnetic_atom": 64}]}, "structure": {"cell": {"a": 4.993, "c": 24.336}, "sites": [["Y", "3a", 0, 0, 0], ["Y", "3a", 0, 0, 0.1301], ["Y", "3a", 0, 0, 0.5141], ["Co", "3a", 0, 0, 0.3151], ["Co", "3a", 0, 0, 0.8171], ["Co", "9b", 0.1623, 0.8377, 0.9027], ["Co", "9b", 0.1673, 0.8327, 0.398], ["Cu", "3a", 0, 0, 0.6352]], "relaxed_in": "r²SCAN", "starting_structure": "a calculated one from the Alexandria database"}, "ground_state": {"method": "r²SCAN", "program": "dft", "energy_above_hull_meV_per_atom": 100}, "notes_on_the_results": {"notes": ["By their coarse meshes of k-points, the list's energies can be several meV off.", "The polarisation is averaged over about 0.1 eV, and is negative since it favours the minority spin.", "The opposed moments on Y are too small to count in the order's name, and over 0.5 μB they would make it ferrimagnetic.", "This is the lowest state found from 20 collinear starts. The list's distances and energies, per Co, are from rougher runs with fewer k-points, on the structure relaxed from parallel spins. With the two compared states relaxed and with the full k-points, the best other state of short period (spins opposed in none of the Co1–Co3 pairs at 2.43 Å, all of Co1–Co4 at 2.48 Å, none of Co2–Co3 at 2.51 Å and all of Co2–Co4 at 2.53 Å) lies 55 meV per Co higher. An order that turns over less often, as with two layers up and two down, or unevenly, as with one spin in four, lies closer to parallel spins, at +28 meV per Co with the full k-points, but isn't counted as the best other state. At least one more order whose period is longer than the shortest in its direction lies closer too, and isn't counted either. The list leaves out further states, from +56 up."]}}